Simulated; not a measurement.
{"formula": "MgAgAu2Zn2", "space_group": "P-3m1", "property": "Mössbauer parameters", "of": {"nucleus": "197Au"}, "method": {"name": "r²SCAN", "program": "dft", "known_error": "Those of linear gold(I) were 11 to 38% too small, and those of square-planar gold(III) up to 1.9 mm/s off, most of all where the measured one is near zero."}, "notes": ["Spin–orbit coupling is left out, which can move the gradients at and beside Au. In our tests it moved some heavy elements' by next to nothing, and Bi's in Bi₂Se₃ by over half.", "The line was fitted to shifts from −1.47 to +2.45 mm/s, so one outside that range may be further off."], "values": {"sites": {"Au": {"isomer_shift_mm_per_s": null, "quadrupole_splitting_mm_per_s": 1.02, "Vzz_1e21_V_per_m2": 9.6, "asymmetry": 0, "Vzz_axis": "along c (towards a neighbouring Zn)"}}}, "structure": {"cell": {"a": 4.493, "c": 5.632}, "sites": [["Mg", "1a", 0, 0, 0], ["Ag", "1b", 0, 0, 0.5], ["Au", "2d", "1/3", "2/3", 0.2329], ["Zn", "2d", "1/3", "2/3", 0.7233]], "relaxed_in": "r²SCAN", "starting_structure": "a calculated one from the Alexandria database"}, "ground_state": {"method": "r²SCAN", "program": "dft", "energy_above_hull_meV_per_atom": 0, "magnetic_order": "none"}, "notes_on_the_results": {"notes": ["The parameters are for atoms at rest. Velocities are for the γ ray of 77.3 keV. The splitting has the sign of eQVzz, for the ground level's tabulated quadrupole moment Q of +547 mb (Stone, IAEA, INDC(NDS)-0833, 2021).", "At Au the isomer shift comes out as +3.91 mm/s.", "At Au, a coarser mesh of k-points changes the quadrupole splitting by 0.05 mm/s.", "By Löwdin's projections in the DFT code, Au's d orbitals hold 9.80 electrons, and dxy + dx²−y² − (dxz + dyz)/2 − dz² is −0.02, with z along the axis of Vzz. These counts move charge from anions to cations, so they compare only between sites with like neighbours, and to about 0.03 electron. A positive imbalance makes Vzz more positive, but uneven p orbitals, which aren't counted, often outweigh it.", "The isomer shift is against a source in Pt, from the density at the nucleus by a straight line that is fitted to the measured shifts of 12 sites. It misses those by nearly a fifth of their range, so the shift isn't given as a value."]}, "run_times": {"this_property": ["r²SCAN single point with electric field gradients (6 atoms, 3,888 k-points): 36 s on 4 vCPUs (Intel Xeon).", "r²SCAN single point with electric field gradients on a coarser k-mesh as a check (6 atoms, 2,304 k-points): 22 s on 4 vCPUs (Intel Xeon).", "r²SCAN single point (6 atoms, 972 k-points): 22 s on 4 vCPUs (AMD EPYC).", "Together these used 5.3 vCPU-minutes."]}}